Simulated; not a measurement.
{"step": "ZrCpCl* → Zr(Cp)* + Cl*", "abbreviations": {"Cp": "cyclopentadienyl, C5H5"}, "face": "D0₂₃-ZrAl₃(110)", "about": "Part of a network of reactions for the thermal atomic layer deposition of ZrAl3 on itself. The slab was cut from the crystal at rev-vdW-DF2's lattice (a = 4.007, c = 17.296 Å), and is 8.6 Å thick, with its lowest 57% of atoms held and Al outermost. In rev-vdW-DF2 it had the lowest surface energy of 26 endings of 5 low-index faces that aren't polar, each in its smallest cell, at chemical potentials midway between those of the film's equilibria with its two neighbouring solids. In rev-vdW-DF2's tests of this slab with Cl, CO and an adatom, a finer k-mesh than the energies' moved an energy of adsorption by up to 0.03 eV (1.9%), a wider cell (where the site was the same) by 0.01 eV (0.7%), and more held layers by 0.05 eV (3.6%), where the percentages are of those energies' mean size. The film is taken to be this form of the crystal, though it may grow in another, or be amorphous.", "method": "Plane-wave PAW DFT in our DFT code. rev-vdW-DF2 made the structures and vibrations, from starts that learned potentials proposed, and r²SCAN+rVV10, optB88-vdW and RPBE are single points on those structures. optB88-vdW is close kin to rev-vdW-DF2, so their agreement shows little, and RPBE has no dispersion, so it binds large fragments too weakly. A star marks what is adsorbed. Each fragment is alone in its cell on a clean face, where a film that grows is crowded and rough. Energies are electronic, with no zero-point energy unless they say so. The slab is Al66Zr18, with its lowest 48 atoms held, in a cell of 1.47 nm² by 27.5 Å, with a dipole correction. Its k-mesh is 2×2 shifted for structures and 3×3 shifted for energies, which are extrapolated from a Gaussian smearing of 0.2 eV. Each energy had a search for lower electronic states. rev-vdW-DF2's also tested for a magnet, and the other methods have spin only where it found one. Wavenumbers are with the slab held still, so by the reduced mass the stretch of a bond to one of its atoms is too low, by up to about half where that atom is much the lighter. Reactants and products are each at their lowest found, and apart, from runs that aren't among those timed here. Atoms count as bonded within 1.22 times the sum of their covalent radii plus 0.1 Å, and hollows of different stacking aren't told apart.", "search": "The learned potential PET-MAD began 18 scans and 40 guesses with the bonds half made, and refined the lowest, which it also tried at 24 other places. Another learned potential climbed from 32 copies of the lowest tops. DFT tried 4 of the lowest paths, and a lower one may exist. Moves between sites and conformers are taken to be faster than the step. One calculator jumped between all these structures, which is the likely cause of any warning on its trajectory's energy.", "known_errors": ["Against 15 barriers of small molecules on Ru, Rh, Ir and NiAl, derived from measurements (three are those of functionals that match molecular beams, one of them RPBE), the mean absolute error was 0.41 eV (46% of the mean size) in rev-vdW-DF2, 0.50 (55%) in r²SCAN+rVV10, 0.35 (39%) in optB88-vdW and 0.16 (18%) in RPBE. On average rev-vdW-DF2 put the 7 from the gas 0.56 eV (77%) too low, the 5 splittings on the surface 0.29 eV (31%) too low and the 3 recombinations 0.28 eV (22%) too high. In rev-vdW-DF2, 29 differences between them of over 0.2 eV (0.87 on average) were 58% off, and 86% had the right sign. So rev-vdW-DF2 missed our pass mark (0.2 eV and 25%, with differences under 50% off and 85% right in sign). RPBE met it. Trends between faces are barely tested. No measured case had a halogen, a precursor or a large ligand, or was on Mo or a silicide.", "In all 26 whole reactions that were checked against tabulated enthalpies (of metal halides, carbonyls and RuO₄), all four methods put the way from the gaseous precursor to the film too far uphill, by a mean 1.6 to 1.9 eV a molecule (47% to 57% of the mean size). Their spread doesn't show this error, and how it's shared among the steps is unknown.", "A random 162 steps were searched again on PET-MAD alone, about three times as hard and from another seed. In rev-vdW-DF2 its top was over 0.1 eV lower (about 14% of a typical barrier) in 24, and that much higher in 11. Only 10 of the lower ones were converged saddles that lead to the products, and those were at most 0.5 eV lower.", "As a test of the program alone, VASP made r²SCAN+rVV10 single points on the same structures for 1099 steps of smaller fragments without spin. Its barriers differed from our DFT code's by a mean 0.004 eV (0.6% of their mean size), and by at most 0.03."], "outcome": "The top is a saddle that was converged on DFT's forces, with a negative curvature along its mode. DFT relaxations from its two sides gave the structures before and after it. Those could stop at 0.05 eV/Å, so either may be a shelf and no true minimum.", "top_above_the_reactants_eV": {"rev-vdW-DF2": 0.53, "r²SCAN+rVV10": 0.61, "optB88-vdW": 0.52, "RPBE": 0.46, "range": "0.15 eV, 28% of their mean size (0.09 eV without RPBE)"}, "reaction_energy_eV": {"rev-vdW-DF2": -0.09, "r²SCAN+rVV10": -0.06, "optB88-vdW": -0.09, "RPBE": -0.23, "range": "0.17 eV, 145% of their mean size (0.03 eV without RPBE)", "signs": "agree"}, "rates": {"about": "By transition-state theory, at kT/h over the highest in free energy of the top and the two sides, with no tunnelling, diffusion or count of equivalent paths. Where two fragments meet, a constant is per site, and is to be multiplied by both coverages. The adsorbate's atoms vibrate harmonically on a rigid slab, with imaginary modes and those under 50 cm⁻¹ raised to that, which understates the entropy of what is loosely bound.", "°C": [200, 300, 400], "forward": {"rev-vdW-DF2_zero_point_change_to_the_top_eV": -0.02, "rev-vdW-DF2_prefactor_over_the_top_at_300_°C_per_s": "7.4e+12", "log10_rate_constant_per_s": {"rev-vdW-DF2": [7.4, 8.4, 9.1], "r²SCAN+rVV10": [6.5, 7.7, 8.5], "optB88-vdW": [7.5, 8.5, 9.2], "RPBE": [8.2, 9.0, 9.6], "range": [1.7, 1.3, 1.1], "range_without_RPBE": [1.0, 0.8, 0.7]}}, "backward": {"rev-vdW-DF2_zero_point_change_to_the_top_eV": -0.01, "rev-vdW-DF2_prefactor_over_the_top_at_300_°C_per_s": "4.4e+12", "log10_rate_constant_per_s": {"rev-vdW-DF2": [6.2, 7.4, 8.2], "r²SCAN+rVV10": [5.6, 6.8, 7.7], "optB88-vdW": [6.3, 7.4, 8.2], "RPBE": [5.4, 6.7, 7.6], "range": [0.9, 0.7, 0.6], "range_without_RPBE": [0.7, 0.6, 0.5]}}}, "in_rev-vdW-DF2": {"apart": {"ZrCpCl*": "Zr to 5 Al; Cl to 1 Al", "Zr(Cp)*": "Zr to 5 Al", "Cl*": "Cl to 2 Al"}, "along_the_path": {"before": {"eV_against_the_top_on_the_structures_mesh": -0.52, "parting_Zr1–Cl12_Å": 2.59, "bonded": "Zr to 5 Al; Cl to 1 Al"}, "top": {"eV_against_the_top_on_the_structures_mesh": 0.0, "parting_Zr1–Cl12_Å": 3.46, "bonded": "Zr to 5 Al; Cl to 2 Al"}, "after": {"eV_against_the_top_on_the_structures_mesh": -0.28, "parting_Zr1–Cl12_Å": 4.9, "bonded": "Zr to 5 Al; Cl to 1 Al"}}, "at_the_top": {"bonds_to_the_slab_Å": {"Zr1–Al(s)": [2.8, 2.86, 2.88, 2.94, 3.02], "Cl12–Al(s)": [2.49, 2.5]}, "own_bonds_Å": {"Zr1–C2": 2.5, "Zr1–C4": 2.51, "C2–C4": 1.42, "Zr1–C6": 2.5, "C4–C6": 1.43, "Zr1–C8": 2.5, "C6–C8": 1.42, "Zr1–C10": 2.5, "C2–C10": 1.42, "C8–C10": 1.42}, "bader_charge_e": -0.15, "bader_charges_e": {"Zr1": 1.23, "C2": -0.15, "C4": -0.15, "C6": -0.17, "C8": -0.15, "C10": -0.15, "Cl12": -0.86}, "work_function_eV": {"clean": 4.21, "with_it": 4.13}, "largest_move_of_a_slab_atom_Å": 0.38, "wavenumbers_cm-1": "72i 37 43 61 66 92 122 144 183 290 299 317 594 596 765 769 780 820 826 859 872 994 998 1046 1049 1109 1243 1345 1353 1413 1419 3128 3130 3141 3150 3157", "structure_Å": "Zr1 0.00 0.00 1.30; C2 0.43 0.37 3.74; H3 1.25 1.03 4.01; C4 -0.91 0.76 3.51; H5 -1.32 1.77 3.62; C6 -1.65 -0.40 3.13; H7 -2.72 -0.45 2.96; C8 -0.76 -1.51 3.14; H9 -1.03 -2.54 2.93; C10 0.53 -1.03 3.51; H11 1.43 -1.63 3.60; Cl12 3.38 0.58 1.79; Al(s) -0.05 0.00 -1.50; Al(s) -2.56 0.50 0.06; Al(s) -0.58 2.55 0.13; Al(s) 0.50 -2.50 -0.16; Al(s) 2.52 -0.57 -0.26; Al(s) 4.50 1.52 -0.22"}}, "run_times": ["a search for a fragment's poses with the learned potential PET-MAD (96 atoms): 630 s on 16 vCPUs (AMD EPYC).", "a search for a step's saddles with the learned potential PET-MAD (96 atoms): 962 s on 16 vCPUs (Intel Xeon).", "rev-vdW-DF2 search for a saddle and its ends in our DFT code, with the learned potential PET-MAD choosing the steps, 2 runs (96 atoms): 347 to 1,323 s each on 16 vCPUs (AMD EPYC, Intel Xeon).", "rev-vdW-DF2 relaxation of a slab in our DFT code (84 atoms): 34 s on 16 vCPUs (Intel Xeon).", "rev-vdW-DF2 single point on a slab in our DFT code, with a search for lower electronic states, 3 runs (84 to 96 atoms): 20 to 343 s each on 16 vCPUs (AMD EPYC).", "r²SCAN+rVV10 single point on a slab in our DFT code, with a search for lower electronic states, 2 runs (84 to 96 atoms): 112 to 179 s each on 16 vCPUs (AMD EPYC).", "optB88-vdW single point on a slab in our DFT code, with a search for lower electronic states, 2 runs (84 to 96 atoms): 71 to 73 s each on 16 vCPUs (AMD EPYC, Intel Xeon).", "RPBE single point on a slab in our DFT code, with a search for lower electronic states, 2 runs (84 to 96 atoms): 30 to 89 s each on 16 vCPUs (AMD EPYC, Intel Xeon).", "searches for saddles and their ends with a learned potential, and not DFT (96 atoms): 21 s on one shared H100.", "rev-vdW-DF2 force constants of an adsorbate by finite differences in our DFT code, 2 runs (96 atoms): 753 to 1,547 s each on 16 vCPUs (Intel Xeon)."]}